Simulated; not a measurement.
{"formula": "C2H8Br3CdN", "space_group": "P2_1/c", "property": "band gap under pressure", "method": {"name": "r²SCAN+rVV10, from cells of slightly less and more volume with the shape and atoms relaxed, at 0 K", "program": "dft", "known_error": "In our tests of r²SCAN on nine mostly stiff crystals without moments, the gap's dE/d ln V was on average 1.0 eV from the measured one and its dE/dP 7 meV per GPa, though a soft crystal's error per GPa can be many times that."}, "notes": ["Its molecules, chains or layers are only weakly bound to one another, so the modulus, and any slope per GPa, is rough.", "The remaining notes are on the crystal's structure and ground state.", "The gap in r²SCAN+rVV10 is typically 20 to 30% too narrow, by our tests."], "caution": "Some of these results are doubtful; see the notes after them.", "structure": {"cell": {"a": 8.781, "b": 13.456, "c": 6.969, "beta": 97.89}, "sites": [["N", "4e", 0.2169, 0.0587, 0.1856], ["H", "4e", 0.1164, 0.0752, 0.0975], ["H", "4e", 0.1714, 0.1547, 0.4078], ["H", "4e", 0.1049, 0.0304, 0.4272], ["H", "4e", 0.2382, 0.5156, 0.6679], ["H", "4e", 0.3054, 0.057, 0.4806], ["H", "4e", 0.3198, 0.1962, 0.1414], ["H", "4e", 0.3517, 0.1016, 0.9713], ["H", "4e", 0.4506, 0.0974, 0.2131], ["Cd", "4e", 0.2127, 0.7442, 0.0268], ["C", "4e", 0.1983, 0.0766, 0.3912], ["C", "4e", 0.3442, 0.1178, 0.1226], ["Br", "4e", 0.0092, 0.1679, 0.7749], ["Br", "4e", 0.2104, 0.5919, 0.288], ["Br", "4e", 0.4192, 0.657, 0.8137]], "relaxed_in": "r²SCAN+rVV10", "starting_structure": "a calculated one from the Materials Project"}, "values": {"gap_slope_with_pressure_meV_per_GPa": 33.8, "gap_slope_with_log_volume_eV": -0.46, "least_direct_gap_slope_with_log_volume_eV": -0.46, "hydrostatic_bulk_modulus_GPa": 13.6}, "ground_state": {"method": "r²SCAN+rVV10", "program": "dft", "energy_above_hull_meV_per_atom": 58, "band_gap_eV": 4.01, "magnetic_order": "none"}, "notes_on_the_results": {"notes": ["With 2% less and more volume (steps of 0.02 in ln V), and the shape and atoms relaxed, the pressure changes by +0.29 and −0.26 GPa, which is a bulk modulus of 13.6 GPa. Each 1% of volume changes a by 0.49%, b by 0.48% and c by 0.06%, and the angles too.", "The r²SCAN+rVV10 gap changes by +9 meV when squeezed and by −9 meV when stretched, so dE/d ln V is −0.46 eV and dE/dP is 33.8 meV per GPa.", "The gap stays direct, so the least direct gap has nearly the same slope.", "A slope of under 1 eV in the volume is within the method's error, so even its sign is unsure."]}, "run_times": {"this_property": ["r²SCAN+rVV10 relaxation in a fixed cell, 9 runs (60 atoms, 60 k-points): from 26 s (3 steps) to 2.1 min (7 steps) on 16 vCPUs, summing to 8.9 min.", "r²SCAN+rVV10 single point with band energies, 3 runs (60 atoms, 12 k-points, bands at 39 k-points): 21 to 34 s each on 16 vCPUs, summing to 76 s.", "Together these used 2.7 vCPU-hours."]}}